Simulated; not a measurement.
{"formula": "CdPdF6", "space_group": "R-3", "property": "point defect", "of": {"defect": "Ag on Cd's site"}, "method": {"name": "r²SCAN supercell at one k-point, searched from several starting structures in PBEsol, corrected for its size, and set against HSE06's band edges", "program": "VASP 6.6.1, with our DFT code for the band edges and the permittivity, and pydefect 0.10.1 for the correction", "known_error": "Twenty-four acceptors' levels were 0.26 eV from measured ones on average, and mostly too deep; formation energies were 0.5 eV off for Schottky and Frenkel pairs, nearly all in halides, and a like calculation of neutral oxygen vacancies was 0.8 eV off."}, "notes": ["Charges from +1 to −3 were calculated, in a supercell of 64 atoms whose images lie 10.2 Å apart. There, at one mean-value k-point, away from Γ, VASP relaxed 15 defect structures with PBEsol, and then, with r²SCAN, the best at each charge that the defect held. A relaxation stops, often at its first step in the second functional, once it is predicted to gain under 4 meV more in the first or 8 meV in the second, and that gain is counted. One that runs out of steps may have up to 50 meV left. The size correction (after Kumagai and Oba) uses a static permittivity of 5.4 to 6.2 by axis.", "Where Ag has a partly filled d or f shell, its levels are less sure, since r²SCAN misplaces such a shell.", "Each charge's spin was chosen at a k-point that splits degenerate levels, and in PBEsol unless another came close there, so a higher one may be the true one. Only the nearest neighbours are listed, so longer bonds may be left out. In such a compound of Pd, HSE06's gap may be too wide as well as too narrow, and the levels' depths err with it. The edges' error also passes into the formation energies of charged states, and of those with a shallow or localised carrier.", "The remaining notes are on the crystal's structure and ground state.", "In our tests on compounds of Rh, Ir, Pd, Pt or Au with oxygen or a halogen, the gap in r²SCAN was typically 30 to 50% narrower than HSE06's, which may itself be too wide."], "caution": "Some of these results are doubtful; see the notes after them.", "values": {"host_band_gap_eV": 4.08, "stable_charges": null, "transition_levels": [{"charges": "+1/0", "above_valence_band_eV": null, "below_conduction_band_eV": null}, {"charges": "0/-1", "above_valence_band_eV": 2.68, "below_conduction_band_eV": 1.41}], "formation_energy_with_fermi_level_at_valence_band_top_eV": {"+1": null, "0": 0.03, "-1": 2.7}, "formation_energy_with_fermi_level_in_mid_gap_eV": 0.03, "growth_for_these_energies": {"favours_the_defect": "most", "chemical_potentials_from_elements_at_0_K_eV": {"Ag": -1.8, "Cd": -5.41}, "in_equilibrium_with": ["solid AgPdF₆ from the Materials Project"]}, "unpaired_electrons": {"+1": 2, "0": 1, "-1": 0}, "capture_of_a_carrier": {"charge_before": -1, "captures": "hole", "zero_phonon_line_eV": 2.68, "relaxation_energy_eV": 0.4, "mean_phonon_energy_meV": 33, "huang_rhys_factor": null, "classical_barrier_to_nonradiative_capture_eV": null, "emission_peak_if_radiative_eV": 2.28, "emission_width_at_300_K_eV": 0.36}}, "structure": {"cell": {"a": 5.085, "c": 14.476}, "sites": [["Cd", "3a", 0, 0, 0], ["Pd", "3b", 0, 0, 0.5], ["F", "18f", 0.0217, 0.3673, 0.0892]], "relaxed_in": "r²SCAN", "starting_structure": "a calculated one from the Materials Project"}, "ground_state": {"method": "r²SCAN", "program": "our DFT code", "energy_above_hull_meV_per_atom": 0, "magnetic_order": "none"}, "notes_on_the_results": {"notes": ["Aligned by the mean electrostatic potential, HSE06's valence-band top lies 1.27 eV below r²SCAN's, and its conduction-band bottom 0.51 eV above r²SCAN's, whose gap is 2.31 eV with the supercell's settings. Unless it is said below, a deep level stays put while those edges move, so its depth changes by that edge's shift.", "At a charge of −1, it has 6 F at 2.23 Å, where Cd had 6 F at 2.23 Å. At a charge of 0, with one unpaired electron and 57% of the atoms' spin on one Ag, it has 6 F at 2.13 to 2.29 Å, where Cd had 6 F at 2.23 Å. At a charge of +1, with two unpaired electrons and 39% of the atoms' spin on one Ag, it has 6 F at 2.16 Å, where Cd had 6 F at 2.23 Å.", "At a charge of −1 the defect can capture a hole from the valence-band top, which frees 2.68 eV. The atoms then move, by 2.0 amu^½ Å in mass-weighted distance, and give 0.40 eV to phonons, so the emission peaks at 2.28 eV. Of that relaxation, 0.21 eV is the correction for the cell's size, mostly for the ions' polarisation beyond it. The motion and its forces are only those within the cell. By the forces that set off that motion, the phonons' mean energy is 33 meV. That makes the band 0.27 eV wide at half its height in the cold, and 0.36 eV at 300 K. The classical barrier to capture and the Huang–Rhys factor are too sensitive to the small forces that were left on the initial structure to be given. Any error in HSE06's gap passes into these energies. Stiff modes rule the phonons' mean energy, so a Huang–Rhys factor made from it would be a lower bound. This isn't the light of a transition within Ag's own d or f shells, which wasn't calculated. The hole is taken from its band's edge, though by this method it first traps itself in this crystal, by 0.60 eV, which would lower the zero-phonon line by as much. In our tests in GaN, this method's emission peaks were 0.15 to 0.9 eV too low.", "This method gives each carrier all of its band edge's move from r²SCAN to HSE06, or none of it, though a carrier may really take a part. Carriers that several atoms near the defect share are given none, which may leave the calculated state too low at a charge of +1 and 0. So the energy at a charge of +1 turns on that, and isn't settled. That leaves the list of stable charges and the level (+1/0) unsettled.", "These numbers aren't settled, and are only for information. The charges that came out stable are +1, 0 and −1. With the Fermi level at the valence-band top, the formation energy came out at −1.34 eV at a charge of +1. Counted from the valence-band top, the runs put the level (+1/0) at 1.37 eV.", "F₂ is taken as no richer than at 1000 K and 1 bar, and all else is at 0 K. With the Fermi level less than 1.38 eV below the conduction-band bottom its energy is below zero, so it would form until it had pushed the Fermi level back."]}, "run_times": {"this_property": ["Our DFT code, r²SCAN single point (8 atoms, 98 k-points): 5 s on 4 vCPUs (Intel Xeon).", "Our DFT code, HSE06 single point with band energies (8 atoms, 98 k-points, bands at 1 k-point): 40 s on 16 vCPUs (Intel Xeon).", "Our DFT code, r²SCAN single point with band energies (8 atoms, 196 k-points, bands at 4 k-points): 10 s on 4 vCPUs (Intel Xeon).", "Our DFT code, r²SCAN DFPT Γ-point phonons, permittivity and Born charges with their ground state (8 atoms, 162 k-points, further k-points of its own for the field's response): 20 s on 16 vCPUs (Intel Xeon).", "pydefect, finite-size charge corrections, 16 runs: 1 to 4 s each on 4 vCPUs, summing to 44 s.", "Its runs, timed or not, include those on the perfect crystal, and any on an element, but not those behind its hull of competing phases."]}}